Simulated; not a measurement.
{"formula": "Sr2MnGaO5", "space_group": "Ima2", "property": "infrared spectrum", "method": {"name": "r²SCAN+U (U = 1.7 eV on Mn), from the harmonic vibrations at Γ and the Born charges, with those charges from Berry phases, and with the electronic permittivity in HSE06", "program": "dft", "known_error": "In our tests of r²SCAN on 200 measured infrared and Raman lines of 41 crystals, half of the frequencies were within 1.6% and nine in ten within 7%, soft ones worst, but no intensity was compared with a measurement; none of those tests was on a magnet."}, "notes": ["By symmetry, the optical modes are 12A2, seen in Raman spectra alone; and 13A1 + 12B1 + 14B2, seen in both Raman and infrared spectra.", "The lines are at their harmonic, transverse frequencies. Stability away from Γ wasn't calculated. Intensities are areas, averaged over directions and for a mole of the formula as it's written. A relative one has the largest as 100, and is null where symmetry forbids the line. Brackets give the direction of the field that is absorbed. Only the main shares of the kinetic energy are given. A line with no motion named may still stretch bonds.", "The remaining notes are on the crystal's structure and ground state.", "In our tests on oxides, the gap in r²SCAN with a U missed measured ones by 0.5 eV on average, and was about as often too wide as too narrow.", "r²SCAN+U can choose the wrong magnetic order, or give one to a crystal that really has none."], "caution": "Some of these results are doubtful; see the notes after them.", "values": {"infrared_active_lines": 39, "strongest_line_cm-1": 554, "its_intensity_km_per_mol": 1188, "total_intensity_km_per_mol": 7467, "highest_polar_longitudinal_frequency_cm-1": 735, "lines": [{"frequency_cm-1": 113, "symmetry": "A1 (∥ c)", "relative_intensity": 5, "raman_active": true, "kinetic_energy": "Ga 44%, Sr 27%, O 24%"}, {"frequency_cm-1": 116, "symmetry": "B1 (∥ a)", "relative_intensity": 1, "raman_active": true, "kinetic_energy": "Sr 95%"}, {"frequency_cm-1": 117, "symmetry": "A2", "relative_intensity": null, "raman_active": true, "kinetic_energy": "Sr 90%"}, {"frequency_cm-1": 126, "symmetry": "B1 (∥ a)", "relative_intensity": 12, "raman_active": true, "kinetic_energy": "Mn 65%, O 18%"}, {"frequency_cm-1": 127, "symmetry": "B2 (∥ b)", "relative_intensity": 2, "raman_active": true, "kinetic_energy": "Sr 50%, Ga 33%"}, {"frequency_cm-1": 141, "symmetry": "A2", "relative_intensity": null, "raman_active": true, "kinetic_energy": "Sr 96%"}, {"frequency_cm-1": 143, "symmetry": "A1 (∥ c)", "relative_intensity": 2, "raman_active": true, "kinetic_energy": "Sr 53%, Ga 31%, O 16%"}, {"frequency_cm-1": 145, "symmetry": "B2 (∥ b)", "relative_intensity": 0, "raman_active": true, "kinetic_energy": "Sr 94%"}, {"frequency_cm-1": 148, "symmetry": "A2", "relative_intensity": null, "raman_active": true, "kinetic_energy": "Sr 88%"}, {"frequency_cm-1": 154, "symmetry": "B1 (∥ a)", "relative_intensity": 0, "raman_active": true, "kinetic_energy": "Sr 91%"}, {"frequency_cm-1": 159, "symmetry": "A2", "relative_intensity": null, "raman_active": true, "kinetic_energy": "O 47%, Ga 42%"}, {"frequency_cm-1": 160, "symmetry": "B2 (∥ b)", "relative_intensity": 1, "raman_active": true, "kinetic_energy": "Sr 38%, Ga 32%, O 16%"}, {"frequency_cm-1": 173, "symmetry": "B2 (∥ b)", "relative_intensity": 0, "raman_active": true, "kinetic_energy": "Mn 55%, O 22%, Sr 16%"}, {"frequency_cm-1": 174, "symmetry": "A1 (∥ c)", "relative_intensity": 0, "raman_active": true, "kinetic_energy": "Sr 58%, O 24%, Ga 17%"}, {"frequency_cm-1": 177, "symmetry": "B1 (∥ a)", "relative_intensity": 0, "raman_active": true, "kinetic_energy": "O 99%"}, {"frequency_cm-1": 189, "symmetry": "A1 (∥ c)", "relative_intensity": 12, "raman_active": true, "kinetic_energy": "Mn 43%, Sr 32%, O 24%"}, {"frequency_cm-1": 193, "symmetry": "B2 (∥ b)", "relative_intensity": 8, "raman_active": true, "kinetic_energy": "Sr 45%, O 27%, Mn 19%"}, {"frequency_cm-1": 199, "symmetry": "B2 (∥ b)", "relative_intensity": 0, "raman_active": true, "kinetic_energy": "Mn 55%, O 27%"}, {"frequency_cm-1": 200, "symmetry": "B1 (∥ a)", "relative_intensity": 16, "raman_active": true, "kinetic_energy": "O 52%, Sr 33%"}, {"frequency_cm-1": 220, "symmetry": "A1 (∥ c)", "relative_intensity": 0, "raman_active": true, "kinetic_energy": "Sr 77%"}, {"frequency_cm-1": 229, "symmetry": "B1 (∥ a)", "relative_intensity": 2, "raman_active": true, "kinetic_energy": "O 57%, Ga 25%, Sr 17%"}, {"frequency_cm-1": 254, "symmetry": "A1 (∥ c)", "relative_intensity": 31, "raman_active": true, "kinetic_energy": "O 78%, Ga 18%"}, {"frequency_cm-1": 258, "symmetry": "A2", "relative_intensity": null, "raman_active": true, "kinetic_energy": "O 81%"}, {"frequency_cm-1": 270, "symmetry": "B2 (∥ b)", "relative_intensity": 24, "raman_active": true, "kinetic_energy": "O 74%, Ga 22%"}, {"frequency_cm-1": 270, "symmetry": "A2", "relative_intensity": null, "raman_active": true, "kinetic_energy": "O 75%, Ga 21%"}, {"frequency_cm-1": 273, "symmetry": "B1 (∥ a)", "relative_intensity": 0, "raman_active": true, "kinetic_energy": "O 92%"}, {"frequency_cm-1": 276, "symmetry": "B2 (∥ b)", "relative_intensity": 9, "raman_active": true, "kinetic_energy": "O 86%"}, {"frequency_cm-1": 278, "symmetry": "A1 (∥ c)", "relative_intensity": 0, "raman_active": true, "kinetic_energy": "O 82%, Ga 16%"}, {"frequency_cm-1": 284, "symmetry": "A2", "relative_intensity": null, "raman_active": true, "kinetic_energy": "O 97%"}, {"frequency_cm-1": 325, "symmetry": "A1 (∥ c)", "relative_intensity": 0, "raman_active": true, "kinetic_energy": "O 84%"}, {"frequency_cm-1": 337, "symmetry": "B2 (∥ b)", "relative_intensity": 3, "raman_active": true, "kinetic_energy": "O 75%, Ga 23%"}, {"frequency_cm-1": 345, "symmetry": "B1 (∥ a)", "relative_intensity": 78, "raman_active": true, "kinetic_energy": "O 76%"}, {"frequency_cm-1": 354, "symmetry": "B2 (∥ b)", "relative_intensity": 69, "raman_active": true, "kinetic_energy": "O 76%, Mn 24%"}, {"frequency_cm-1": 356, "symmetry": "A1 (∥ c)", "relative_intensity": 42, "raman_active": true, "kinetic_energy": "O 78%, Mn 22%"}, {"frequency_cm-1": 392, "symmetry": "A2", "relative_intensity": null, "raman_active": true, "kinetic_energy": "Mn 93%"}, {"frequency_cm-1": 392, "symmetry": "A1 (∥ c)", "relative_intensity": 17, "raman_active": true, "kinetic_energy": "O 82%, Ga 18%"}, {"frequency_cm-1": 395, "symmetry": "B1 (∥ a)", "relative_intensity": 3, "raman_active": true, "kinetic_energy": "Mn 89%"}, {"frequency_cm-1": 414, "symmetry": "A2", "relative_intensity": null, "raman_active": true, "kinetic_energy": "O 96%"}, {"frequency_cm-1": 450, "symmetry": "B2 (∥ b)", "relative_intensity": 13, "raman_active": true, "kinetic_energy": "O 78%, Ga 21%", "motion": "stretches Ga–O"}, {"frequency_cm-1": 468, "symmetry": "B1 (∥ a)", "relative_intensity": 0, "raman_active": true, "kinetic_energy": "O 100%", "motion": "stretches Mn–O"}, {"frequency_cm-1": 475, "symmetry": "B1 (∥ a)", "relative_intensity": 2, "raman_active": true, "kinetic_energy": "O 94%"}, {"frequency_cm-1": 475, "symmetry": "A2", "relative_intensity": null, "raman_active": true, "kinetic_energy": "O 100%"}, {"frequency_cm-1": 547, "symmetry": "B2 (∥ b)", "relative_intensity": 47, "raman_active": true, "kinetic_energy": "O 92%", "motion": "stretches Ga–O"}, {"frequency_cm-1": 554, "symmetry": "A1 (∥ c)", "relative_intensity": 100, "raman_active": true, "kinetic_energy": "O 89%", "motion": "stretches Mn–O"}, {"frequency_cm-1": 569, "symmetry": "B2 (∥ b)", "relative_intensity": 62, "raman_active": true, "kinetic_energy": "O 94%", "motion": "stretches Mn–O"}, {"frequency_cm-1": 604, "symmetry": "A2", "relative_intensity": null, "raman_active": true, "kinetic_energy": "O 81%, Ga 19%", "motion": "stretches Ga–O"}, {"frequency_cm-1": 609, "symmetry": "A1 (∥ c)", "relative_intensity": 18, "raman_active": true, "kinetic_energy": "O 92%", "motion": "stretches Ga–O"}, {"frequency_cm-1": 635, "symmetry": "B1 (∥ a)", "relative_intensity": 44, "raman_active": true, "kinetic_energy": "O 78%, Ga 20%", "motion": "stretches Ga–O"}, {"frequency_cm-1": 644, "symmetry": "A1 (∥ c)", "relative_intensity": 0, "raman_active": true, "kinetic_energy": "O 96%", "motion": "stretches Ga–O"}, {"frequency_cm-1": 690, "symmetry": "B2 (∥ b)", "relative_intensity": 2, "raman_active": true, "kinetic_energy": "O 98%", "motion": "stretches Ga–O"}, {"frequency_cm-1": 750, "symmetry": "A2", "relative_intensity": null, "raman_active": true, "kinetic_energy": "O 99%", "motion": "stretches Mn–O"}]}, "structure": {"cell": {"a": 16.33, "b": 5.498, "c": 5.355}, "sites": [["Sr", "8c", 0.1122, 0.0134, 0], ["Mn", "4a", 0, 0, 0.5027], ["Ga", "4b", 0.25, 0.5695, 0.9601], ["O", "4b", 0.25, 0.6222, 0.6119], ["O", "8c", 0.0049, 0.7484, 0.7517], ["O", "8c", 0.1457, 0.0423, 0.5196]], "relaxed_in": "r²SCAN+U (U = 1.7 eV on Mn)", "starting_structure": "a measured one from the Crystallography Open Database"}, "ground_state": {"method": "r²SCAN+U", "program": "dft", "energy_above_hull_meV_per_atom": 0, "magnetic_order": "antiferromagnetic"}, "notes_on_the_results": {"notes": ["The field's k-mesh was a little too coarse. So HSE06's response is corrected by half of the change that PBEsol+U shows from that mesh to a converged one, since HSE06's electronic permittivity changed by about that share in our tests. Uncorrected, the mean electronic permittivity is 3.90. In our tests HSE06's electronic permittivity was 5% below the measured one in MnO, and 7 to 25% below PBEsol+U's in four oxides.", "The Born charges, as means over directions and each element's atoms, are 2.44 for Sr, 4.12 for Mn, 2.65 for Ga and −2.33 for O.", "The remaining notes are on the crystal's structure and ground state.", "Against the structure on which the magnetic orders were first compared, the lowest one's relaxation strains the crystal by up to 2.2% and shifts atoms by up to 0.06 Å."]}, "run_times": {"this_property": ["r²SCAN+U finite-difference Γ-point phonons with their ground state (18 atoms, 64 k-points, spin-polarised): 22 min on 16 vCPUs (AMD EPYC).", "r²SCAN+U single point with Berry-phase polarisation, 30 runs (18 atoms, 6×6×6 k-mesh, spin-polarised): 1.7 to 3.3 min each on 16 vCPUs, summing to 81 min.", "HSE06 single point (18 atoms, 24 k-points, spin-polarised): 2.8 min on 16 vCPUs (AMD EPYC).", "HSE06 DFPT permittivity and Born charges with their ground state (18 atoms, 24 k-points, spin-polarised): 24 min on 32 vCPUs (AMD EPYC).", "PBEsol+U single point, 4 runs (18 atoms, spin-polarised): from 12 s (24 k-points, light settings) to 20 s (36 k-points) on 4 vCPUs (AMD EPYC), summing to 61 s.", "PBEsol+U single point (18 atoms, 147 k-points, spin-polarised): 18 s on 16 vCPUs (AMD EPYC).", "PBEsol+U search for the lowest filling of the orbitals, 2 runs (18 atoms, 9 k-points, spin-polarised, light settings): 7 to 8 s each on 4 vCPUs (AMD EPYC).", "PBEsol+U single point with band energies, 2 runs (18 atoms, 147 k-points, spin-polarised): 20 s (bands at 6 k-points) and 23 s (bands at 88 k-points) on 16 vCPUs (AMD EPYC).", "PBEsol+U DFPT permittivity and Born charges with their ground state, 2 runs (18 atoms, spin-polarised): 65 s (24 k-points) and 8.8 min (120 k-points, 480-point k-mesh for the field's response in a reduced basis) on 16 vCPUs (AMD EPYC).", "Together these used 44 vCPU-hours."]}}